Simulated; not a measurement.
{"formula": "SrAu4Cd2", "space_group": "I4/mmm", "property": "Seebeck coefficient against doping and temperature", "of": {"carriers": "electrons"}, "method": {"name": "Boltzmann equation at a constant relaxation time, on HSE06's bands with spin–orbit coupling, as our own script fitted them to its levels and r²SCAN's", "program": "The DFT code and BoltzTraP2 26.3.1", "known_error": "In our tests on five undoped semimetals at 300 K, it had the wrong sign in two, and missed the measured coefficients by 8 to 79 μV/K, while it gave another, Fe₂VAl, a false gap of about 1 eV. In later tests with the DFT code on ScAs and WSi₂, whose bands overlap by over 1 eV, it had the right signs, and missed their small coefficients by up to 7 μV/K. Our only test on a doped crystal whose bands overlap by over 0.1 eV in r²SCAN was Cu₃SbSe₄, which is really a semiconductor, and there it missed measured coefficients by up to 370 μV/K."}, "notes": ["Each mass is that of one parabolic band with as many electrons and the same conductivity or Seebeck coefficient. Those are of the electrons alone, and count the undoped crystal's own among them.", "The values without an axis are for grains of all orientations side by side.", "While one sign of carrier conducts, the coefficient depends on how the relaxation time changes with energy, and not on its length. The second set of values has scattering in proportion to the density of states, which in doped crystals missed measurements by more, nearly always falling short, and sometimes had the wrong sign. Among undoped semimetals it had the measured sign in CoSi, NbP, NbAs, TaAs and ScAs, but on r²SCAN's bands not in Fe₂VAl.", "Doping only moves the Fermi level in the static crystal's bands, which is crude at 10²¹ per cm³. Phonon drag and polarons are left out, and whether the crystal can be so doped or so heated isn't calculated."], "caution": "Some of these results are doubtful; see the notes after them.", "values": {"seebeck_coefficient_microvolt_per_K": null}, "structure": {"cell": {"a": 7.252, "c": 5.608}, "sites": [["Sr", "2a", 0, 0, 0], ["Au", "8h", 0.3058, 0.3058, 0], ["Cd", "4d", 0, 0.5, 0.25]], "relaxed_in": "r²SCAN", "starting_structure": "a calculated one from the Materials Cloud three-dimensional crystals database, as copied in the data set Massive Atomic Diversity"}, "ground_state": {"method": "r²SCAN", "program": "dft", "energy_above_hull_meV_per_atom": 0, "magnetic_order": "none"}, "notes_on_the_results": {"notes": ["The fit to HSE06's levels misses by more than our check allows. The interpolation misses further points by about 14 meV and puts a band edge 52 meV beyond every calculated level, which is more than our check allows. So the figures are only a guide, and aren't counted as this crystal's values.", "The bands are r²SCAN's, corrected by a fit to HSE06's own levels at 60 k-points. Near the edges the fit misses a point that is left out of it by about 56 meV, on average.", "The bands have an overlap of 1.84 eV, against an overlap of 1.80 eV in r²SCAN with spin–orbit coupling. A narrow gap or an overlap can change much with the method, and these results with it. HSE06 was made self-consistent on a thin k-mesh, which can widen a narrow gap by about 0.05 eV.", "Within 0.3 eV of their bottom, the conduction bands have minima at a point near k = (0.01, 0, 0.46) (2 valleys). Here k is in the reciprocal axes of the conventional cell. Valleys with a barrier of under 15 meV between them count as one.", "BoltzTraP2 interpolated the bands from 724 k-points that symmetry leaves distinct, and misses further points in and around the overlap by about 14 meV.", "If the real crystal has a gap, even HSE06 may leave it too narrow or closed, since the structure was relaxed without one, which can move the bonds that set it.", "The undoped crystal's own electrons and holes change the coefficient by 10 μV/K or more up to 10²¹ per cm³ at 300 K, up to 10²¹ at 600 K and up to 10²¹ at 900 K, and the second set's often at heavier doping and lower temperature too. Those values, of which some even have their sign reversed, hang on the overlap, and on giving electrons and holes the same relaxation time.", "The undoped values hang on the overlap, and the coefficient above all on the assumption that electrons and holes have the same relaxation time.", "The highest power factor is sought among the dopings of 10¹⁷ to 10²¹ per cm³ that give the coefficient the carriers' own sign, and leave the Fermi level within 0.5 eV of the overlap. At 300, 600 and 900 K it is still rising at one of those limits. At 300, 600 and 900 K its coefficient is under 100 μV/K in size, so the carriers' own conduction of heat would leave a poor thermoelectric."]}, "run_times": {"this_property": ["r²SCAN+SOC single point with band energies, 13 runs (7 atoms, 320 k-points): from 10 s (bands at 4 k-points) to 39 s (bands at 91 k-points) on 16 vCPUs (Intel Xeon), summing to 4.8 min.", "Gaussian-process model of a hybrid's correction to the bands, 5 runs: 1 to 2 s each on 4 vCPUs (Intel Xeon), summing to 6 s.", "HSE06+SOC single point with band energies, 4 runs (7 atoms, 3×3×3 k-mesh, light settings): from 53 s to 68 s (both of those: bands at 12 k-points) on 16 vCPUs (Intel Xeon), summing to 4.2 min.", "BoltzTraP2, band interpolation and Boltzmann transport (7 atoms, 8 bands, 724 irreducible k-points): 16 s on 4 vCPUs (Intel Xeon).", "BoltzTraP2, band interpolation and search for valleys (7 atoms, 8 bands, 724 irreducible k-points): 14 s on 4 vCPUs (Intel Xeon).", "Together these used 2.4 vCPU-hours."]}}